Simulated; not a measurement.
{"formula": "MnFeSn4", "space_group": "I4/mcm", "property": "relaxed structure and formation energy", "method": {"name": "r²SCAN", "program": "dft", "known_error": "On magnetic metals in our tests, it missed measured formation enthalpies by 0.08 eV per atom and volumes by 2% on average. Its competing phases and elements may have used one too. Put on one zero, their energies agreed within 0.13 meV per atom in nine of ten, but about one magnetic run in fifty ended in another state."}, "notes": ["A learned potential took the relaxation's first steps, and DFT finished it. No distortion of lower symmetry was looked for, except any that an order of spins or orbitals brings, so the crystal may be unstable against one.", "The values with spin–orbit coupling rest on a further run, with no atom moved and the spins started along c. All the others leave it out.", "The hull is built from a list of measured and predicted phases of these elements, in the same method. Most of those were relaxed by a learned potential and then loosely by DFT, which in a few left the potential's cell as it was.", "In our tests the cohesive energies of 22 transition metals missed by 0.4 eV per atom on average, and a compound carries its elements' errors in proportion.", "The states at the Fermi level are averaged over about 0.1 eV.", "r²SCAN puts the magnetic metals Cr, Fe and Co too low in energy beside many of their compounds, so one that has been made can seem unstable, most of all where that element is among its competing phases. In our tests, the formation energies of CoSb, Co₂P, Zr₂Co, HfCo₂, FeGe, FeSi and Cr₃Si lay about 0.1 to 0.2 eV per atom above measured ones, but those of Pt's alloys with Cr or Fe (CrPt₃, FePt, FePt₃ and Fe₃Pt) lay about as far below. r²SCAN puts grey tin, the reference for Sn, about 0.1 eV per atom too far below white tin, the metal (against the real difference in Mehl et al., arXiv:2010.07168). So a metal's formation energy can be about 0.1 eV too high for each Sn atom, as our fit to measured intermetallics also finds, with a wide scatter. That changes its energy above the hull only where elemental Sn is a competing phase.", "r²SCAN can give a metal moments that are too large, or that the real one lacks, and can choose the wrong order."], "caution": "Some of these results are doubtful; see the notes after them.", "structure": {"cell": {"a": 6.628, "c": 11.24}, "sites": [["Mn", "4c", 0, 0, 0], ["Fe", "4a", 0, 0, 0.25], ["Sn", "16l", 0.1597, 0.6597, 0.1345]], "relaxed_in": "r²SCAN", "before_relaxation": {"source": "a calculated one from the Alexandria database", "space_group": "I4/mcm", "cell": {"a": 6.587, "c": 11.27}, "sites": [["Mn", "4c", 0, 0, 0], ["Fe", "4a", 0, 0, 0.25], ["Sn", "16l", 0.1613, 0.6613, 0.1346]]}}, "values": {"formation_energy_eV_per_atom": 0.076, "energy_above_hull_meV_per_atom": 93, "cohesive_energy_eV_per_atom": 3.41, "band_gap_eV": 0.0, "states_at_fermi_level_per_eV_per_atom": 0.27, "unenhanced_sommerfeld_coefficient_mJ_per_K2_per_mol_of_atoms": 0.63, "density_g_per_cm3": 7.88, "volume_Å3_per_atom": 20.58, "magnetic_order": "antiferromagnetic", "kind_of_order_is_decided_in_this_method": true, "net_moment_μB_per_formula_unit": 0.0, "formation_energy_with_spin_orbit_eV_per_atom": 0.079, "band_gap_with_spin_orbit_eV": 0.0, "states_at_fermi_level_with_spin_orbit_per_eV_per_atom": 0.27, "dimensions_of_bonding": 3, "is_polar": false, "nearest_neighbours_Å": {"Fe–Sn": 2.81, "Mn–Fe": 2.81}, "neighbours": {"Mn": "2 Fe at 2.81 Å and 8 Sn at 2.91 Å", "Fe": "8 Sn at 2.81 Å and 2 Mn at 2.81 Å", "Sn": "2 Fe at 2.81 Å, 2 Mn at 2.91 Å and 9 Sn at 2.99 to 3.52 Å"}, "lowest_mixture_of_other_formulas": [{"formula": "Sn", "share_of_atoms": 0.556}, {"formula": "Mn3Sn2", "space_group": "Pnma", "share_of_atoms": 0.278, "formation_energy_eV_per_atom": -0.062, "structure_is_from": "the Materials Project"}, {"formula": "Fe", "share_of_atoms": 0.167}], "energy_above_that_mixture_meV_per_atom": 93}, "notes_on_the_results": {"notes": ["The formation energy is relative to antiferromagnetic δ-Mn (lower in r²SCAN than its usual form), ferromagnetic bcc Fe and grey Sn.", "Another structure of this formula, one from the Materials Project in space group I422, lies 5 meV per atom below the crystal. That structure has a formation energy of 0.071 eV per atom and 20.0 Å³ per atom, and is listed with 6 atoms in its primitive cell. On its own mesh of k-points, that structure's gap is zero in r²SCAN.", "In its magnetic order, a distortion strains the crystal by up to 0.3% and shifts atoms by up to 0.02 Å, which is averaged out in the structure that is given.", "It has no gap, as the valence and conduction bands overlap, by at least 0.56 eV.", "With spin–orbit coupling it has no gap, as the valence and conduction bands overlap by at least 0.54 eV. Without it there is none, as they overlap by at least 0.56 eV. The two overlaps come from different k-points, so a change in them needn't all be the coupling's."]}, "run_times": {"relaxation_and_ground_state": ["The learned potential PET-OMat, first guess at the structure, which DFT may not use (12 atoms): 11 s on 4 vCPUs (AMD EPYC).", "r²SCAN single point, 7 runs (12 atoms, spin-polarised): from 14 s (36 k-points) to 34 s (200 k-points, light settings) on 4 vCPUs (AMD EPYC), summing to 2.7 min.", "r²SCAN single point, 16 runs (spin-polarised): from 10 s (12 atoms, 200 k-points, light settings) to 42 s (12 atoms, 432 k-points) on 16 vCPUs (AMD EPYC), summing to 5.4 min.", "r²SCAN relaxation, 5 runs (spin-polarised): from 21 s (12 atoms, 200 k-points, 6 steps) to 34 s (12 atoms, 144 k-points, 8 steps) on 16 vCPUs (AMD EPYC), summing to 2.3 min.", "r²SCAN single point with band energies, 3 runs (24 atoms, 216 k-points, spin-polarised): from 54 s (bands at 33 k-points) to 85 s (bands at 95 k-points) on 16 vCPUs (AMD EPYC), summing to 3.5 min.", "r²SCAN single point with density of states (24 atoms, 45 k-points, 360-point k-mesh for the density of states, spin-polarised): 53 s on 16 vCPUs (AMD EPYC).", "r²SCAN+SOC single point with density of states (24 atoms, 45 k-points, 360-point k-mesh for the density of states): 25 min on 16 vCPUs (AMD EPYC).", "r²SCAN+SOC single point with band energies (24 atoms, 45 k-points, bands at 14 k-points): 9.2 min on 16 vCPUs (AMD EPYC).", "Together these used 13 vCPU-hours."]}}